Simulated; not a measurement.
{"formula": "AgAlTe2", "space_group": "I-42d", "property": "relaxed structure and ground state", "method": {"name": "B3LYP", "program": "dft", "in_general": "The crystal is relaxed with density functional theory in a plane-wave PAW code, using B3LYP, a hybrid functional that was fitted to molecules, with a fifth of exact exchange, with spin. DFT starts from a learned potential's guess (PET-MAD or PET-OMat) where that lies near the starting structure, and from the starting structure too where the guess goes far. A few collinear magnetic orders are tried wherever a moment survives, and the relaxation keeps the starting symmetry unless such an order lowers it. All this is at 0 K, for perfectly ordered crystals, without zero-point energy, spin–orbit coupling, a Hubbard U or long-range dispersion forces. Here r²SCAN relaxes each crystal first and searches its magnetic orders. B3LYP then relaxes it again on a coarser k-mesh, and its energy is corrected to the usual mesh by the change that r²SCAN shows between the two. In HSE06, where we tested it, that leaves an error of about 2 meV per atom in an insulator, and up to 20 in a metal. Where both functionals give a crystal no moments and a gap of over 0.15 eV, and r²SCAN shows that the coarser mesh displaces its structure, that is corrected in the same way.", "caveats": ["Spin–orbit coupling, which is left out, may narrow this gap. In our tests on 257 tellurides, pooled over methods from PBE and r²SCAN to hybrids and G₀W₀, it took 0.2 eV off the gap in the median, and up to 0.6."]}, "values": {"volume_Å3_per_atom": 32.42, "density_g_per_cm3": 4.99, "formation_energy_eV_per_atom": -0.613, "band_gap_eV": 2.21, "least_direct_gap_eV": 2.21, "magnetic_order": "none"}, "structure": {"cell": {"a": 6.5, "c": 12.277}, "sites": [["Ag", "4a", 0, 0, 0], ["Al", "4b", 0, 0, 0.5], ["Te", "8d", 0.278, 0.25, 0.125]], "relaxed_in": "B3LYP", "starting_structure": "a measured one from the Crystallography Open Database", "before_relaxation": {"space_group": "I-42d", "cell": {"a": 6.296, "c": 11.83}, "sites": [["Ag", "4a", 0, 0, 0], ["Al", "4b", 0, 0, 0.5], ["Te", "8d", 0.26, 0.25, 0.125]]}}, "measured": ["Measured at an unlisted temperature: a = 6.296 Å and c = 11.830 Å (Hahn et al., Zeitschrift für anorganische und allgemeine Chemie, 1953; COD 1509169). The relaxed volume is 10.6% larger. In the measured cell, the relaxed fractional coordinates put every atom within 0.12 Å of its measured place."], "notes_on_the_results": {"notes": ["Relaxed AgAlTe₂: space group I-42d, 8 atoms in the primitive cell, 32.42 Å³ per atom, 4.99 g/cm³", "Neighbours: Ag has 4 Te at 2.87 Å [AgTe₄ tetrahedron, angles 107 to 115°]. Al has 4 Te at 2.66 Å [AlTe₄ tetrahedron]. Te has 2 Al at 2.66 Å and 2 Ag at 2.87 Å.", "Formation energy: −0.613 eV per atom, from fcc Ag (space group Fm-3m), fcc Al (space group Fm-3m) and trigonal Te (space group P3_121).", "Magnetism: no moments.", "r²SCAN had relaxed the crystal to 30.72 Å³ per atom.", "Band gap (B3LYP): 2.21 eV, direct, at Γ. Spin–orbit coupling, which is left out, may narrow this gap. In our tests on 257 tellurides, pooled over methods from PBE and r²SCAN to hybrids and G₀W₀, it took 0.2 eV off the gap in the median, and up to 0.6. On this structure r²SCAN's gap is 1.55 eV, and direct."]}, "run_times": {"this_calculation": ["r²SCAN single point, 4 runs (8 atoms): from 5 s (3×3×3 k-mesh) to 21 s (147 k-points) on 4 vCPUs, summing to 41 s.", "r²SCAN relaxation (8 atoms, 36 k-points, 3 steps): 10 s on 4 vCPUs (Intel Xeon 6975P-C).", "B3LYP relaxation (8 atoms, 3×3×3 k-mesh, 5 steps): 35 s on 16 vCPUs (Intel Xeon).", "r²SCAN single point with band energies, 2 runs (8 atoms, 32 k-points): 5 s (bands at 3 k-points) and 10 s (bands at 39 k-points) on 4 vCPUs (AMD EPYC).", "B3LYP single point with band energies (8 atoms, 32 k-points, bands at 1 k-point): 16 s on 16 vCPUs (AMD EPYC).", "Together these used 18 vCPU-minutes."]}}